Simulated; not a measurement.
{"formula": "CaLaFeTaO6", "space_group": "Pc", "property": "magnetic ordering temperature, exchange couplings and magnons", "method": {"name": "r²SCAN+U (U = 2.5 eV on Fe) fit to collinear orders' energies, with a classical Monte Carlo", "program": "The DFT code and UppASD 6.0.2", "known_error": "On oxides and fluorides with a U it was mostly too low, and came within a quarter of the measured ordering temperature for 7 of 9 in our first test but only 1 of 11 in a second, where it gave 0.1 to 2 times the measured one, and it was far too high for a ferromagnetic iodide."}, "notes": ["The couplings are from the energies of collinear orders, with the relaxed crystal held. 21 runs were made, in cells of up to 40 atoms. The k-meshes have 16 to 36 points.", "The magnons are from linear spin-wave theory without anisotropy.", "The Curie–Weiss temperature is much rougher than an ordering temperature, and can have the wrong sign where couplings compete.", "A coupling's neighbours are the number of such pairs that an atom of its first site has, on average.", "With the same couplings, quantum spins S would have mean-field and Curie–Weiss temperatures (S + 1)/S times as large as these classical ones.", "With a U the couplings and magnons may still be too strong. Classical spins order too low, which can hide that in the temperature.", "The values leave out spin–orbit coupling.", "The remaining notes are on the crystal's structure and ground state.", "In our tests on oxides, the gap in r²SCAN with a U missed measured ones by 0.5 eV on average, and was about as often too wide as too narrow.", "r²SCAN+U can choose the wrong magnetic order, or give one to a crystal that really has none."], "caution": "The crystal's structure or ground state is in some doubt; see the notes after the results.", "values": {"neel_temperature_K": 13, "mean_field_temperature_K": 17, "curie_weiss_temperature_K": -18, "model_keeps_the_order": true, "magnon_bandwidth_meV": 2.3, "fastest_magnon_speed_km_per_s": 1.6, "mean_spins_with_what_they_induce_μB": {"Fe": 4.0}, "chief_couplings": [{"pair": "Fe–Fe", "distance_Å": 5.58, "neighbours": 2, "spins": "opposed", "J_meV": -0.24}, {"pair": "Fe–Fe", "distance_Å": 5.58, "neighbours": 2, "spins": "opposed", "J_meV": -0.17}, {"pair": "Fe–Fe", "distance_Å": 5.58, "neighbours": 2, "spins": "opposed", "J_meV": -0.11}, {"pair": "Fe–Fe", "distance_Å": 5.63, "neighbours": 2, "spins": "parallel", "J_meV": -0.09}, {"pair": "Fe–Fe", "distance_Å": 5.63, "neighbours": 2, "spins": "parallel", "J_meV": -0.05}, {"pair": "Fe–Fe", "distance_Å": 5.77, "neighbours": 2, "spins": "parallel", "J_meV": 0.03}, {"pair": "Fe–Fe", "distance_Å": 7.81, "neighbours": 2, "spins": "opposed", "J_meV": -0.58}, {"pair": "Fe–Fe", "distance_Å": 8.04, "neighbours": 2, "spins": "opposed", "J_meV": -1.16}]}, "structure": {"cell": {"a": 5.588, "b": 5.774, "c": 9.545, "beta": 125.11}, "sites": [["Ca", "2a", 0, 0.1927, 0], ["La", "2a", 0.469, 0.3012, 0.4962], ["Fe", "2a", 0.2345, 0.2504, 0.7487], ["Ta", "2a", 0.7323, 0.2462, 0.2466], ["O", "2a", 0.0659, 0.0559, 0.2953], ["O", "2a", 0.3962, 0.4349, 0.1995], ["O", "2a", 0.4934, 0.0354, 0.6987], ["O", "2a", 0.5884, 0.2763, 0.0026], ["O", "2a", 0.8873, 0.2175, 0.4938], ["O", "2a", 0.9688, 0.4657, 0.7997]], "relaxed_in": "r²SCAN+U (U = 2.5 eV on Fe)", "starting_structure": "a calculated one from the Materials Project"}, "ground_state": {"method": "r²SCAN+U", "program": "dft", "energy_above_hull_meV_per_atom": 0, "magnetic_order": "antiferromagnetic"}, "notes_on_the_results": {"notes": ["They are fitted to E = −Σ J e·e over pairs of unit vectors, so a positive J favours parallel spins. There are 8 couplings, out to 8.0 Å, which take in those of longer bonds. The fit misses the energies by 0.01 meV per spin, where those energies span 4.5 meV per spin.", "All of one atom's couplings add up to: Fe +4.33 meV. In such a sum each counts as positive where it favours this order. In the model, parallel spins lie 4.5 meV per spin above this order, with the structure held.", "In the model this order is stable against every small turn, so no spiral, canting or other order lies lower.", "The remaining notes are on the crystal's structure and ground state.", "The lowest calculated mixture of competing phases rests on the fitted energy of Fe, with which that metal's compounds are usually off by 0.1 eV for each of its atoms, and seldom by over 0.3. Alloys and other metal-rich compounds of Fe are left out in r²SCAN+U, and one of them might lower the mixture."]}, "run_times": {"this_property": ["r²SCAN+U single point, 20 runs (spin-polarised): from 17 s (20 atoms, 36 k-points) to 53 s (40 atoms, 18 k-points) on 16 vCPUs (AMD EPYC), summing to 12 min.", "r²SCAN+U single point (20 atoms, 36 k-points, spin-polarised): 47 s on 4 vCPUs (AMD EPYC).", "UppASD, classical Heisenberg Monte Carlo temperature scan with the model's ground state and spin waves (4 spins and 32 couplings per cell, supercells of some thousands of spins): 30 s on 16 vCPUs (AMD EPYC).", "Together these used 3.3 vCPU-hours."]}}